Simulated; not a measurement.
{"formula": "Y2VPt9", "space_group": "P4/mmm", "property": "magnetocrystalline anisotropy and orbital moments", "method": {"name": "r²SCAN with spin–orbit coupling, in the projected form, by second variation, summed by tetrahedra", "program": "dft", "known_error": "On 20 ferromagnetic metals in our tests, given their measured structures and orders, it had the measured easy direction for 16 and the anisotropy constant within a factor of two for 10, but another order can reverse its sign. r²SCAN has no unique form for spins that can tilt. On 60 random magnets with small cells, in the DFT code but with smearing, older PAW data and coarser k-meshes, the spin–orbit part in its multicollinear form, which we trust less, differed from the projected form's by a median of 21%, and had the other sign for 6. In the projected form, second variation came within 10% of self-consistent runs for 56 of the 58 of those that had both."}, "notes": ["With so heavy an element, second variation can be a third off a self-consistent result.", "The anisotropy is for 0 K, and includes the dipolar energy. We haven't tested the orbital moments against measurements.", "An element's sites are numbered as they come in the structure.", "The remaining notes are on the crystal's structure and ground state.", "r²SCAN can give a metal moments that are too large, or that the real one lacks, and can choose the wrong order."], "structure": {"cell": {"a": 4.026, "c": 12.123}, "sites": [["Y", "2g", 0, 0, 0.3295], ["V", "1a", 0, 0, 0], ["Pt", "1c", 0.5, 0.5, 0], ["Pt", "2e", 0, 0.5, 0.5], ["Pt", "2h", 0.5, 0.5, 0.3261], ["Pt", "4i", 0, 0.5, 0.1519]], "relaxed_in": "r²SCAN", "starting_structure": "a calculated one from the Alexandria database"}, "values": {"anisotropy_constant_MJ_per_m3": 2.95, "anisotropy_energy_meV_per_magnetic_atom": 3.6, "easy_axis": "c", "direction_is_clear_of_the_k_point_error": true, "orbital_moments_μB": {"spins along c": {"V": 0.075, "Pt1": 0.075, "Pt3": 0.005, "Pt4": 0.033}, "spins along a": {"V": 0.041, "Pt1": 0.058, "Pt3": 0.006, "Pt4": 0.022}}}, "ground_state": {"method": "r²SCAN", "program": "dft", "energy_above_hull_meV_per_atom": 12, "magnetic_order": "antiferromagnetic"}, "notes_on_the_results": {"notes": ["In the calculated order, spins are parallel out to 12.08 Å, and opposed in all of the V–V pairs at 12.12 Å and in none at 12.73 Å. The real crystal's pattern can be another.", "Spin–orbit coupling is added to the collinear state by second variation. In r²SCAN the spin moments within atomic spheres are V ±1.38, Pt1 ±0.12, Pt4 ±0.05 μB.", "The easy axis is c. Spins at right angles to it, along a, cost 3.62 meV per magnetic atom more, so K = 2.95 MJ/m³, to within about 0.11 from the k-points and how they are summed.", "In meV per magnetic atom, the energy along a less that along c is made of +3.36 from spin–orbit coupling in second variation with smearing, +0.27 from removing the smearing and −0.01 from the dipolar fields between the atoms (without a sample's shape). Half the change in each element's spin–orbit energy is Y +0.02, V −0.24, Pt +3.47. That splits what two elements cause together equally between them, and would add up to the first part if second order were exact.", "Orbital moments are means over a site's atoms, projected on orthogonalised (Löwdin) atomic orbitals, in second variation, and positive where parallel to the atom's spin.", "The dipolar part is summed over the spin density of the run without spin–orbit coupling. It leaves out each atom's field on itself, taking an atom to be all the points that lie nearest to it.", "In its projected form, r²SCAN sees the spin density only along the direction that is being tested, so a tilt of the spins away from that direction has no exchange field.", "The finest k-mesh has 784 points. The directions' energies are summed on it by tetrahedra, which have no smearing but converge more slowly with the k-mesh. The density, the spin and orbital moments and the elements' shares have a Gaussian smearing of 0.1 eV. The PAW data and the cutoff, of 627 eV, are the defaults of the DFT code."]}, "run_times": {"this_property": ["r²SCAN single point (24 atoms, 98 k-points, spin-polarised): 63 s on 8 vCPUs (Intel Xeon).", "NumPy and SciPy, dipolar sum over the spin density: 19 s on 8 vCPUs (Intel Xeon).", "r²SCAN single point with force-theorem magnetic anisotropy, continued from the converged state, 2 runs (24 atoms, 98 k-points, spin-polarised): 3.4 min and 9.1 min (784-point k-mesh for the non-self-consistent bands) on 8 vCPUs (Intel Xeon).", "Together these used 1.8 vCPU-hours."]}}